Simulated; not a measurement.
{"formula": "Sr3Mg2Al4", "space_group": "C2/m", "property": "Bader charges", "method": {"name": "r²SCAN, with Bader's analysis of the density", "program": "our DFT code", "known_error": "In our tests on over 100 crystals, our DFT code's and VASP's mean charges of an element differed by 0.01 e in the median, and by about 0.3 e at most, in perchlorates, where our DFT code's match a calculation with all the electrons."}, "notes": ["Sites are numbered by element in the order of the structure's list, and are given only where an element's atoms differ by 0.05 e or more.", "A Bader charge is not an oxidation state: in a salt it's usually smaller, and in an alloy it also counts how the atoms share the space.", "Our own script averages the atoms' charges, and gives any maximum of the density on a bond between two like atoms of a non-metal or metalloid to those atoms.", "Electrons between the atoms, as in an electride, count as an atom's unless the density has a maximum there."], "values": {"mean_charges_e": {"Sr": 1.31, "Mg": 1.16, "Al": -1.56}, "charges_of_unlike_sites_e": {"Sr1": 1.37, "Sr2": 1.28, "Al1": -1.82, "Al2": -1.3}, "mean_basin_volumes_Å3": {"Sr": 22.0, "Mg": 11.9, "Al": 42.4}}, "structure": {"cell": {"a": 12.012, "b": 4.79, "c": 9.459, "beta": 107.53}, "sites": [["Sr", "2a", 0, 0, 0], ["Sr", "4i", 0.3666, 0, 0.3097], ["Mg", "4i", 0.3287, 0, 0.6609], ["Al", "4i", 0.0807, 0, 0.4243], ["Al", "4i", 0.2679, 0, 0.9387]], "relaxed_in": "r²SCAN", "starting_structure": "a calculated one from the Alexandria database"}, "ground_state": {"method": "r²SCAN", "program": "our DFT code", "energy_above_hull_meV_per_atom": 72, "magnetic_order": "none"}, "run_times": {"this_property": ["Our DFT code, r²SCAN single point with Bader charges (9 atoms, 432 k-points): 22 s on 16 vCPUs (Intel Xeon)."]}}